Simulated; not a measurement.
{"formula": "ScCo4Al8", "space_group": "I4/mmm", "property": "Bader charges", "method": {"name": "r²SCAN, with Bader's analysis of the density", "program": "our DFT code", "known_error": "In our tests on over 100 crystals, our DFT code's and VASP's mean charges of an element differed by 0.01 e in the median, and by about 0.3 e at most, in perchlorates, where our DFT code's match a calculation with all the electrons."}, "notes": ["Sites are numbered by element in the order of the structure's list, and are given only where an element's atoms differ by 0.05 e or more.", "A range is over the atoms of one site, which the magnetic order or its distortion makes unlike.", "A Bader charge is not an oxidation state: in a salt it's usually smaller, and in an alloy it also counts how the atoms share the space.", "Our own script averages the atoms' charges, and gives any maximum of the density on a bond between two like atoms of a non-metal or metalloid to those atoms.", "Electrons between the atoms, as in an electride, count as an atom's unless the density has a maximum there.", "The remaining notes are on the crystal's structure and ground state.", "r²SCAN puts the magnetic metals Cr, Fe and Co too low in energy beside many of their compounds, so one that has been made can seem unstable, most of all where that element is among its competing phases."], "caution": "The crystal's structure or ground state is in some doubt; see the notes after the results.", "values": {"mean_charges_e": {"Sc": 1.51, "Co": -2.74, "Al": 1.18}, "charges_of_unlike_sites_e": {"Al1": {"from": 0.98, "to": 1.03}, "Al2": 1.36}, "mean_basin_volumes_Å3": {"Sc": 11.3, "Co": 22.3, "Al": 9.6}}, "structure": {"cell": {"a": 8.46, "c": 4.961}, "sites": [["Sc", "2a", 0, 0, 0], ["Co", "8f", 0.25, 0.25, 0.25], ["Al", "8i", 0.3386, 0, 0], ["Al", "8j", 0.28, 0.5, 0]], "relaxed_in": "r²SCAN", "starting_structure": "a calculated one from the Alexandria database"}, "ground_state": {"method": "r²SCAN", "program": "our DFT code", "energy_above_hull_meV_per_atom": 57, "magnetic_order": "antiferromagnetic", "kind_of_order_is_decided_in_this_method": false}, "notes_on_the_results": {"notes": ["The remaining notes are on the crystal's structure and ground state.", "The magnetic order is undecided, since the lowest states are too close to rank with confidence. DFT often gives a metal weak moments that the real one lacks, so this one's may not be real."]}, "run_times": {"this_property": ["Our DFT code, r²SCAN single point with Bader charges (26 atoms, 250 k-points, spin-polarised): 95 s on 16 vCPUs (Intel Xeon)."]}}